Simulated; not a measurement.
{"formula": "AgCuS", "space_group": "Pnma", "property": "relaxed structure and formation energy", "method": {"name": "r²SCAN", "program": "dft", "known_error": "On compounds other than oxides and halides in our tests, it missed measured formation enthalpies by 0.06 eV per atom and volumes by 1.6% on average. Its competing phases and elements may have used any of our builds. Put on one zero, their energies agreed within 0.13 meV per atom in nine of ten, but about one magnetic run in fifty ended in another state."}, "notes": ["The hull is built from a list of measured and predicted phases of these elements, in the same method. Most of those were relaxed by a learned potential and then loosely by DFT, which in a few left the potential's cell as it was.", "In our tests the cohesive energies of 22 transition metals missed by 0.4 eV per atom on average, and a compound carries its elements' errors in proportion.", "The formation energy is relative to fcc Ag, fcc Cu and orthorhombic S₈.", "r²SCAN puts Cu's and Ag's filled d levels too high, so such a compound's gap is typically 0.6 to 1.1 eV too narrow, and can close."], "caution": "Some of these results are doubtful; see the notes after them.", "values": {"formation_energy_eV_per_atom": -0.178, "energy_above_hull_meV_per_atom": 17, "cohesive_energy_eV_per_atom": 3.42, "band_gap_eV": 0.65, "gap_is_direct": true, "least_direct_gap_eV": 0.65, "density_g_per_cm3": 6.33, "volume_Å3_per_atom": 17.79, "magnetic_order": "none", "dimensions_of_bonding": 3, "is_polar": false, "nearest_neighbours_Å": {"Cu–S": 2.24, "Ag–S": 2.49}, "neighbours": {"Ag": "2 S at 2.49 and 2.51 Å (154° apart), 5 Cu (2 at 2.87, 2 at 2.95 and 1 at 3.10 Å) and 2 Ag at 3.09 Å [2 more S at 3.27 Å]", "Cu": "3 S (2 at 2.24 and 1 at 2.30 Å) and 5 Ag (2 at 2.87, 2 at 2.95 and 1 at 3.10 Å) [CuS₃ trigonal plane]", "S": "3 Cu (2 at 2.24 and 1 at 2.30 Å) and 2 Ag at 2.49 and 2.51 Å"}, "shortest_distances_of_other_pairs_Å": {"Cu–Cu": 3.85}, "lowest_mixture_of_other_formulas": [{"formula": "CuS", "space_group": "R-3m", "share_of_atoms": 0.667, "formation_energy_eV_per_atom": -0.293, "structure_is_from": "our own calculations"}, {"formula": "Ag", "share_of_atoms": 0.333}], "energy_above_that_mixture_meV_per_atom": 17}, "measured": ["Measured at 120 K, in space group Pmc2_1: a = 4.047 Å, b = 6.592 Å and c = 7.930 Å (Baker et al., Acta Crystallographica B, 1991; COD 9011276). The relaxed volume is 0.9% larger. The relaxed crystal is more symmetric than the measured one: its cell's shape differs by strains of up to 2.5%, and its atoms are displaced by up to 0.11 Å.", "The calculation began from the structure of COD 9011277 (doi:10.1107/S0108768191008340).", "Measured on AgCuS (room-temperature orthorhombic (beta), Cmc21): band gap 1.25 eV (powder, 300 K, diffuse reflectance).", "Measured on AgCuS (room-temperature orthorhombic (beta), Cmc21): band gap 0.9 eV (optical diffuse reflectance).", "Measured on AgCuS (stromeyerite, Cmcm): density 6.194 g/cm³ (X-ray density).", "Measured on AgCuS (stromeyerite, Cmcm): density 6.26 g/cm³.", "Measured on CuAgS (Pmc21): volume 17.58 Å³/atom (13 K, diffraction).", "Measured on CuAgS (Pmc21): volume 17.63 Å³/atom (120 K, diffraction)."], "structure": {"cell": {"a": 8.156, "b": 3.98, "c": 6.577}, "sites": [["Ag", "4c", 0.0127, 0.25, 0.1787], ["Cu", "4c", 0.24, 0.25, 0.8015], ["S", "4c", 0.2268, 0.25, 0.4519]], "relaxed_in": "r²SCAN", "before_relaxation": {"source": "a measured one from the Crystallography Open Database", "space_group": "Pmc2_1", "cell": {"a": 4.043, "b": 6.591, "c": 7.915}, "sites": [["Ag", "2a", 0, 0.056, 0], ["Ag", "2b", 0.5, 0.427, 0.0364], ["Cu", "2a", 0, 0.431, 0.78], ["Cu", "2b", 0.5, 0.075, 0.262], ["S", "2a", 0, 0.202, 0.288], ["S", "2b", 0.5, 0.278, 0.732]]}}, "notes_on_the_results": {"notes": ["DFT reaches this structure both by itself and after a learned potential has taken the relaxation's first steps. No distortion of lower symmetry was looked for, except any that an order of spins or orbitals brings, so the crystal may be unstable against one.", "With a gap as narrow as this crystal's, r²SCAN can put the wrong valley lowest, as it does in Ge.", "The crystal's relaxation began in space group Pmc2_1 with 12 atoms in the primitive cell, and ended within 0.03 Å of the higher symmetry of space group Pnma.", "Through its 3 S, Cu shares corners with 6 Cu (Cu–S–Cu 116 to 125°). That count leaves out Ag.", "The CuS in the mixture lies 8 meV per atom below a measured form, which is in space group P6_3/mmc (COD 9009723).", "Another structure of this formula, a measured one (COD 8103391) in space group Cmcm, lies 1 meV per atom above the crystal, which counts as a tie, and its volume is about 3% larger.", "The relaxed crystal is itself among the listed phases, one from the Materials Project, and the Materials Project or the COD lists a sample in its space group.", "No moments survive from a start with parallel spins.", "The band gap is direct, at Γ."]}, "run_times": {"relaxation_and_ground_state": ["The learned potential PET-MAD, first guess at the structure, which DFT may not use (12 atoms): 12 s on 4 vCPUs (AMD EPYC).", "r²SCAN single point, 4 runs (12 atoms): from 25 s (54 k-points, spin-polarised) to 33 s (256 k-points) on 4 vCPUs (AMD EPYC), summing to 1.9 min.", "r²SCAN relaxation, 2 runs (12 atoms): 23 s (54 k-points, 5 steps) and 50 s (90 k-points, 9 steps) on 4 vCPUs (AMD EPYC).", "r²SCAN relaxation (12 atoms, 200 k-points, 2 steps): 12 s on 16 vCPUs (AMD EPYC).", "r²SCAN single point with band energies (12 atoms, 108 k-points, bands at 135 k-points): 19 s on 16 vCPUs (AMD EPYC).", "r²SCAN single point with band energies, 2 runs (12 atoms, 108 k-points): 16 s (bands at 7 k-points) and 19 s (bands at 11 k-points) on 4 vCPUs (AMD EPYC).", "Together these used 24 vCPU-minutes."]}}